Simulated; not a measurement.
{"formula": "WSb2O6", "space_group": "P-1", "property": "relaxed structure and formation energy", "method": {"name": "r²SCAN", "program": "our DFT code", "known_error": "On oxides and halides in our tests, it missed measured formation enthalpies by 0.07 eV per atom and volumes by 1% on average. Its competing phases and elements may have used any of our builds. Put on one zero, their energies agreed within 0.13 meV per atom in nine of ten, but about one magnetic run in fifty ended in another state."}, "notes": ["A learned potential took the relaxation's first steps, and DFT finished it. No distortion of lower symmetry was looked for, except any that an order of spins or orbitals brings, so the crystal may be unstable against one.", "The values with spin–orbit coupling rest on a further run, with no atom moved. All the others leave it out. In our tests on six compounds, our DFT code and VASP differed by 0.01 eV per atom on average in the coupling's effect on the formation energy.", "The hull is built from a list of measured and predicted phases of these elements, in the same method. Most of those were relaxed by a learned potential and then loosely by DFT, which in a few left the potential's cell as it was.", "In our tests the cohesive energies of 22 transition metals missed by 0.4 eV per atom on average, and a compound carries its elements' errors in proportion.", "A label such as W1 counts that element's sites, in the structure's order.", "The formation energy is relative to bcc W, rhombohedral Sb and O₂ molecules.", "The gap in r²SCAN is typically 20 to 30% too narrow, by our tests."], "structure": {"cell": {"a": 7.471, "b": 7.501, "c": 10.252, "alpha": 70.81, "beta": 71.17, "gamma": 83.31}, "sites": [["W", "2i", 0.2277, 0.2714, 0.0107], ["W", "2i", 0.2681, 0.7734, -0.0002], ["Sb", "2i", 0.0683, 0.1255, 0.671], ["Sb", "2i", 0.1279, 0.5683, 0.6682], ["Sb", "2i", 0.3787, 0.9235, 0.3335], ["Sb", "2i", 0.425, 0.374, 0.3319], ["O", "2i", 0.0246, 0.7439, 0.9432], ["O", "2i", 0.0895, 0.7337, 0.1866], ["O", "2i", 0.1241, 0.8023, 0.434], ["O", "2i", 0.1942, 0.3774, 0.5635], ["O", "2i", 0.2424, 0.0895, 0.1852], ["O", "2i", 0.2504, 0.4747, 0.0599], ["O", "2i", 0.2453, 0.0253, 0.9435], ["O", "2i", 0.2659, 0.4031, 0.813], ["O", "2i", 0.3079, 0.1173, 0.4354], ["O", "2i", 0.3833, 0.69, 0.5626], ["O", "2i", 0.4011, 0.7576, 0.8147], ["O", "2i", 0.4749, 0.7541, 0.0577]], "relaxed_in": "r²SCAN", "before_relaxation": {"source": "a calculated one from the Materials Cloud three-dimensional crystals database, as copied in the data set Massive Atomic Diversity", "space_group": "P-1", "cell": {"a": 7.439, "b": 7.475, "c": 10.273, "alpha": 70.06, "beta": 70.26, "gamma": 83.59}, "sites": [["W", "2i", 0.2307, 0.2691, 0.0096], ["W", "2i", 0.2659, 0.771, 0], ["Sb", "2i", 0.07, 0.1178, 0.668], ["Sb", "2i", 0.1191, 0.5669, 0.6676], ["Sb", "2i", 0.3832, 0.9246, 0.3355], ["Sb", "2i", 0.4272, 0.3804, 0.3331], ["O", "2i", 0.0273, 0.7517, 0.9426], ["O", "2i", 0.0851, 0.7309, 0.1896], ["O", "2i", 0.1219, 0.7968, 0.4385], ["O", "2i", 0.2011, 0.3774, 0.5601], ["O", "2i", 0.2345, 0.0872, 0.1895], ["O", "2i", 0.2459, 0.4769, 0.0602], ["O", "2i", 0.2531, 0.0287, 0.9429], ["O", "2i", 0.2691, 0.4104, 0.8105], ["O", "2i", 0.3005, 0.1174, 0.4404], ["O", "2i", 0.3816, 0.6974, 0.5593], ["O", "2i", 0.4071, 0.7654, 0.811], ["O", "2i", 0.4764, 0.748, 0.0586]]}}, "values": {"formation_energy_eV_per_atom": -1.832, "energy_above_hull_meV_per_atom": 0, "cohesive_energy_eV_per_atom": 5.18, "band_gap_eV": 1.82, "gap_is_direct": true, "least_direct_gap_eV": 1.82, "density_g_per_cm3": 6.77, "volume_Å3_per_atom": 14.26, "magnetic_order": "none", "formation_energy_with_spin_orbit_eV_per_atom": -1.817, "band_gap_with_spin_orbit_eV": 1.8, "least_direct_gap_with_spin_orbit_eV": 1.8, "dimensions_of_bonding": 3, "is_polar": false, "nearest_neighbours_Å": {"W–O": 1.79, "Sb–O": 1.99}, "neighbours": {"W1": "6 O at 1.80 to 2.15 Å [WO₆ octahedron, uneven bonds, angles 82 to 102°]", "W2": "6 O (4 at 1.79 to 1.90 and 2 at 2.13 to 2.14 Å) [WO₆ octahedron, uneven bonds, angles 79 to 98°]", "Sb1, Sb2 and Sb4": "5 O (3 at 1.99 to 2.08 and 2 at 2.45 to 2.72 Å) [more O from 3.24 Å]", "Sb3": "5 O (3 at 1.99 to 2.09, 1 at 2.43 and 1 at 2.77 Å) [2 more O at 3.24 to 3.31 Å]", "O1, O6, O7 and O12": "2 W (1 at 1.79 to 1.80 and 1 at 2.11 to 2.15 Å) (143 to 150° apart)", "O2, O5, O8 and O11": "1 W at 1.87 to 1.90 Å and 2 Sb (1 at 2.06 to 2.09 and 1 at 2.66 to 2.77 Å)", "O3, O4 and O9": "3 Sb (2 at 1.99 to 2.01 and 1 at 2.45 to 2.51 Å, the nearest two 116 to 118° apart)", "O10": "3 Sb (1 at 1.99, 1 at 2.02 and 1 at 2.43 Å, the nearest two 117° apart)"}, "shortest_distances_of_other_pairs_Å": {"Sb–Sb": 3.39, "W–W": 3.71, "W–Sb": 3.74}, "lowest_mixture_of_other_formulas": [{"formula": "Sb2O3", "space_group": "Fd-3m", "share_of_atoms": 0.556, "formation_energy_eV_per_atom": -1.406, "structure_is_from": "the Materials Project"}, {"formula": "WO3", "space_group": "Pbcn", "share_of_atoms": 0.444, "formation_energy_eV_per_atom": -2.313, "structure_is_from": "the Materials Project"}], "energy_above_that_mixture_meV_per_atom": -23}, "measured": ["Measured on Sb2WO6 (P-1): band gap 2.38 eV (nanostructure, UV-vis absorption edge of a suspension).", "Measured on Sb2WO6 (P-1): band gap 2.42 eV (nanostructure, UV-vis absorption edge of a suspension).", "Measured on (SbO)2WO4 (tungstibite, P21212): density 6.9 g/cm³ (single crystal).", "Measured: volume 14.04 Å³/atom (295 K, diffraction)."], "notes_on_the_results": {"notes": ["Through its 6 O, each W shares corners with 4 W (W–O–W 143 to 150°) and 4 Sb. Through its 5 O, each Sb shares edges with 3 Sb, and corners with 2 W and 2 Sb (Sb–O–Sb 132 to 133°).", "The strongest bonds, judged by their lengths, form a three-dimensional network, which would be layers without the Sb–O bonds of 2.43 Å or more.", "Another structure of this formula, one from the Materials Project in space group P2_1, lies 1 meV per atom above the crystal, which counts as a tie, and has nearly the same volume.", "The relaxed crystal is itself among the listed phases, and the Materials Project or the COD lists a sample in its space group.", "No moments survive from a start with parallel spins.", "The band gap is direct, at Γ. The conduction bands are as low at the zone-boundary point k = (0, 0, 0.5), to within 0.01 eV. Here k is in the reciprocal axes of the conventional cell."]}, "run_times": {"relaxation_and_ground_state": ["The learned potential PET-MAD, first guess at the structure, which DFT may not use (36 atoms): 18 s on 4 vCPUs (Intel Xeon).", "Our DFT code, r²SCAN single point, 2 runs (36 atoms): 13 s (18 k-points, spin-polarised) and 23 s (84 k-points) on 16 vCPUs (AMD EPYC).", "Our DFT code, r²SCAN single point (36 atoms, 12 k-points): 20 s on 4 vCPUs (AMD EPYC).", "Our DFT code, r²SCAN relaxation (36 atoms, 18 k-points, 8 steps): 19 s on 16 vCPUs (AMD EPYC).", "Our DFT code, r²SCAN single point with band energies, 2 runs (36 atoms, 18 k-points): 11 s (bands at 14 k-points) and 28 s (bands at 107 k-points) on 16 vCPUs (AMD EPYC).", "Our DFT code, r²SCAN+SOC single point with band energies (36 atoms, 12 k-points, bands at 14 k-points): 30 s on 16 vCPUs (AMD EPYC).", "Together these used 36 vCPU-minutes."]}}